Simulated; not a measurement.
{"formula": "Zr3Co2", "space_group": "C2/m", "property": "orbital make-up of the electronic states", "method": {"name": "r²SCAN, with Löwdin's projections of the states", "program": "our DFT code", "known_error": "In our tests on 61 crystals, our DFT code and VASP agreed within 0.05 eV on a centre and 1 point on a share nine times in ten, but another choice of orbitals often changes a share by 10 to 60% of itself, and typically moves a centre by 0.1 eV, or by 0.3 for an early metal's d and 0.7 for a metal's p."}, "notes": ["Our DFT code projects the states on free atoms' orbitals, made orthogonal by Löwdin's method, and our own script averages over energy, so counts and shares are approximate.", "A shell's centre is the mean energy of the middle 80% of its filled states, over all its element's atoms, and its marks are the means around their 10% and 90% points. Its count includes its share of the bonds, so a formally empty shell has one too.", "Energies are from the Fermi level, and states are counted down to −12 eV, or −17 for Zr 4d. A shell may have gaps between its marks, so its centre is a mean and needn't be a level. Weight in a distant band can pull a mark far out, and the centre too.", "Densities of states are of both spins, and are converged to about 5%, except beside narrow peaks and in dips. Those at the Fermi level are averaged over about 0.1 eV, so beside a steep edge they take in its tail.", "The rest of the states lies in shells that aren't named, such as most elements' outer s, or in no orbital, as between the atoms. Most metals' empty p shells aren't projected on, so their neighbours' counts and shares take in part of that weight.", "The remaining notes are on the crystal's structure and ground state.", "r²SCAN puts the magnetic metals Cr, Fe and Co too low in energy beside many of their compounds, so one that has been made can seem unstable, most of all where that element is among its competing phases.", "r²SCAN can give a metal moments that are too large, or that the real one lacks, and can choose the wrong order."], "caution": "The crystal's structure or ground state is in some doubt; see the notes after the results.", "values": {"filled_shells": {"Zr 4d": {"electrons_per_atom": 3.1, "centre_eV": -1.95, "lower_mark_eV": -3.6, "upper_mark_eV": -0.4}, "Co 3d": {"electrons_per_atom": 7.8, "centre_eV": -2.08, "lower_mark_eV": -3.2, "upper_mark_eV": -1.0}}, "states_at_the_fermi_level_per_eV_per_atom": 0.73, "mean_states_per_eV_per_atom_in_ranges_from_the_fermi_level": {"−1.5 to 0 eV": 1.15, "−0.3 to 0 eV": 0.8, "0 to 0.3 eV": 0.74, "0 to 1.5 eV": 0.97}, "shares_at_the_fermi_level_percent": {"Zr 4d": 59, "Co 3d": 23, "the rest": 18}, "states_at_the_fermi_level_per_eV_per_atom_of_its_element": {"Zr 4d": 0.71, "Co 3d": 0.42}}, "structure": {"cell": {"a": 12.945, "b": 3.217, "c": 9.011, "beta": 106.92}, "sites": [["Zr", "4i", 0.0953, 0, 0.1689], ["Zr", "4i", 0.3526, 0, 0.1209], ["Zr", "4i", 0.3662, 0, 0.4973], ["Co", "4i", 0.029, 0, 0.6573], ["Co", "4i", 0.247, 0, 0.7329]], "relaxed_in": "r²SCAN", "starting_structure": "a calculated one, made by putting other elements into a structure from the Materials Project or the Crystallography Open Database and relaxing it with the learned potential PET-OMat"}, "ground_state": {"method": "r²SCAN", "program": "our DFT code", "energy_above_hull_meV_per_atom": 63, "magnetic_order": "ferrimagnetic", "kind_of_order_is_decided_in_this_method": false}, "notes_on_the_results": {"notes": ["Within 1.5 eV of the Fermi level the density of states, per eV and atom and averaged over about 0.1 eV, is highest (2.09) at the lower end of that range. Within 1.5 eV of the Fermi level it is lowest (0.68) at +0.30 eV.", "The remaining notes are on the crystal's structure and ground state.", "The magnetic order is undecided, since the lowest states are too close to rank with confidence."]}, "run_times": {"this_property": ["Our DFT code, r²SCAN single point with density of states (10 atoms, 484 k-points, 3,528-point k-mesh for the density of states, spin-polarised): 5.4 min on 16 vCPUs (Intel Xeon)."]}}